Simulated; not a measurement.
{"formula": "Mg14AlCrO16", "space_group": "Pmmm", "property": "altermagnetism and spin splitting", "method": {"name": "r²SCAN+U (U = 1 eV on Cr)", "program": "dft", "known_error": "Its classing of a given order agreed with a second analysis for all 137 antiferromagnets in our tests, so it is as sure as the calculated order and structure."}, "notes": ["These values belong to the calculated collinear order, which may well not be the real one, and another order would have others.", "The remaining notes are on the crystal's structure and ground state.", "In our tests on oxides, the gap in r²SCAN with a U missed measured ones by 0.5 eV on average, and was about as often too wide as too narrow.", "r²SCAN+U can choose the wrong magnetic order, or give one to a crystal that really has none."], "caution": "The crystal's structure or ground state is in some doubt; see the notes after the results.", "structure": {"cell": {"a": 4.182, "b": 8.496, "c": 8.505}, "sites": [["Mg", "1a", 0, 0, 0], ["Mg", "1c", 0, 0, 0.5], ["Mg", "2o", 0.5, 0.2497, 0], ["Mg", "2p", 0.5, 0.2486, 0.5], ["Mg", "2s", 0.5, 0, 0.2514], ["Mg", "2t", 0.5, 0.5, 0.2519], ["Mg", "4u", 0, 0.2498, 0.2532], ["Al", "1e", 0, 0.5, 0], ["Cr", "1g", 0, 0.5, 0.5], ["O", "1b", 0.5, 0, 0], ["O", "1d", 0.5, 0, 0.5], ["O", "1f", 0.5, 0.5, 0], ["O", "1h", 0.5, 0.5, 0.5], ["O", "2m", 0, 0.2628, 0], ["O", "2n", 0, 0.2314, 0.5], ["O", "2q", 0, 0, 0.2424], ["O", "2r", 0, 0.5, 0.2134], ["O", "4v", 0.5, 0.2512, 0.2489]], "relaxed_in": "r²SCAN+U (U = 1 eV on Cr)", "starting_structure": "a calculated one from the Materials Project"}, "values": {"is_altermagnet": false, "largest_spin_moment_within_a_sphere_μB": 3.55}, "ground_state": {"method": "r²SCAN+U", "program": "dft", "energy_above_hull_meV_per_atom": 114, "magnetic_order": "antiferromagnetic"}, "notes_on_the_results": {"notes": ["In the calculated order, spins are opposed in all of the Cr–Cr pairs at 4.18 Å. The real crystal's pattern can be another.", "It isn't an altermagnet, since a translation takes one spin's atoms to the other's, which makes the two spins' bands the same at every k-point. None of the orders that were searched is one.", "The remaining notes are on the crystal's structure and ground state.", "The lowest calculated mixture of competing phases rests on the fitted energy of Cr, with which that metal's compounds are usually off by 0.1 eV for each of its atoms, and seldom by over 0.3. Alloys and other metal-rich compounds of Cr are left out in r²SCAN+U, and one of them might lower the mixture."]}}